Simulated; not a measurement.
{"formula": "Gd2O2IBr", "space_group": "P4mm", "property": "magnetocrystalline anisotropy and orbital moments", "method": {"name": "r²SCAN with spin–orbit coupling, in the projected form, by second variation, and then self-consistently", "program": "dft", "known_error": "On insulators of Gd and Eu in our tests, the results that passed our checks missed the measured anisotropy by up to 0.4 meV for each such atom. r²SCAN has no unique form for spins that can tilt. On 60 random magnets with small cells, in the DFT code but with older PAW data and coarser k-meshes, the spin–orbit part in its multicollinear form, which we trust less, differed from the projected form's by a median of 21%, and had the other sign for 6."}, "notes": ["These values belong to the calculated collinear order, which may well not be the real one, and another order would have others.", "A half-filled f shell has next to no orbital moment, so its own anisotropy is small. In our tests on gadolinium and on compounds of it and of europium, the results that passed our checks missed the measured anisotropy by up to 0.4 meV for each such atom in insulators, in r²SCAN, and by up to 1.8 in metals, in PBEsol.", "The anisotropy is for 0 K, and includes the dipolar energy. We haven't tested the orbital moments against measurements.", "The remaining notes are on the crystal's structure and ground state.", "The gap in r²SCAN+rVV10 is typically 20 to 30% too narrow, by our tests.", "With spin–orbit coupling a gap in r²SCAN+rVV10 is usually too narrow, so it needn't be nearer the real one than the gap without.", "r²SCAN+rVV10 can choose the wrong magnetic order, or give one to a crystal that really has none."], "caution": "Some of these results are doubtful; see the notes after them.", "values": {"anisotropy_constant_MJ_per_m3": -0.17, "anisotropy_energy_meV_per_magnetic_atom": -0.071, "easy_plane_at_right_angles_to": "c", "direction_is_clear_of_the_known_error": false, "orbital_moments_μB": {"spins along c": {"Gd1": 0.018, "Gd2": 0.019}, "spins along a": {"Gd1": 0.016, "Gd2": 0.016}}}, "structure": {"cell": {"a": 3.922, "c": 8.688}, "sites": [["Gd", "1a", 0, 0, 0], ["Gd", "1b", 0.5, 0.5, 0.2627], ["O", "2c", 0.5, 0, 0.1321], ["I", "1a", 0, 0, 0.4798], ["Br", "1b", 0.5, 0.5, 0.817]], "relaxed_in": "r²SCAN+rVV10", "starting_structure": "a calculated one, made by putting other elements into a structure from the Materials Project or the Crystallography Open Database and relaxing it with the learned potential PET-OMat"}, "ground_state": {"method": "r²SCAN+rVV10", "program": "dft", "energy_above_hull_meV_per_atom": 5, "magnetic_order": "ferrimagnetic", "kind_of_order_is_decided_in_this_method": false}, "notes_on_the_results": {"notes": ["In the calculated order, spins are opposed in all of the Gd1–Gd2 pairs at 3.59 Å and in none of the Gd1–Gd1 pairs at 3.92 Å. An element's sites are numbered as they come in the structure. The real crystal's pattern can be another.", "Spin–orbit coupling is added to the collinear state by second variation, and then self-consistently. In r²SCAN the spin moments within atomic spheres are Gd1 6.85, Gd2 −6.84 μB. Without spin–orbit coupling, and on a rough k-mesh, the gap is about 3.4 eV. With the coupling, the narrowest in the self-consistent runs is 3.17 eV.", "The spins come out lying in the plane at right angles to c. Along c they cost 0.071 meV per magnetic atom more, so K = −0.170 MJ/m³. K is less than semilocal functionals can miss by for half-filled f shells, so which direction is easier isn't settled.", "In meV per magnetic atom, the energy along a less that along c is made of +0.144 from spin–orbit coupling in second variation, −0.005 from making it self-consistent and −0.209 from the dipolar fields between the atoms (without a sample's shape). Half the change in each element's spin–orbit energy is Gd +0.102, O +0.008, I −0.005, Br +0.003. That splits what two elements cause together equally between them, and would add up to the first part if second order were exact.", "Orbital moments are means over a site's atoms, projected on orthogonalised (Löwdin) atomic orbitals, in second variation, and positive where parallel to the atom's spin.", "The dipolar part is summed over the spin density of the run without spin–orbit coupling. It leaves out each atom's field on itself, taking an atom to be all the points that lie nearest to it. With touching spheres as the atoms, it would be −0.208 meV per magnetic atom, in place of −0.209.", "In its projected form, r²SCAN sees the spin density only along the direction that is being tested, so a tilt of the spins away from that direction has no exchange field.", "The finest k-mesh has 512 points, with a smearing of 0.05 eV. The directions are compared by their free energies at that smearing. The PAW data and the cutoff, of 594 eV, are the defaults of the DFT code.", "The remaining notes are on the crystal's structure and ground state.", "The magnetic order is undecided, since the lowest states are too close to rank with confidence. Its opposed Gd moments are equal, as in an antiferromagnet, and it counts as ferrimagnetic only because no symmetry relates their sites."]}, "run_times": {"this_property": ["r²SCAN single point (6 atoms, 64 k-points, spin-polarised): 17 s on 8 vCPUs (Intel Xeon).", "NumPy and SciPy, dipolar sum over the spin density: 4 s on 8 vCPUs (Intel Xeon).", "r²SCAN single point with force-theorem magnetic anisotropy, continued from the converged state, 2 runs (6 atoms, 64 k-points, spin-polarised): 32 s and 85 s (512-point k-mesh for the non-self-consistent bands) on 8 vCPUs (Intel Xeon).", "r²SCAN+SOC single point, 2 runs (6 atoms, 512 k-points, non-collinear): 96 s to 3.5 min each on 8 vCPUs (Intel Xeon).", "Together these used 60 vCPU-minutes."]}}